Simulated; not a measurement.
{"formula": "BaPb2Sn3Se6", "space_group": "C2/m", "property": "orbital make-up of the electronic states", "method": {"name": "r²SCAN+rVV10, with Löwdin's projections of the states", "program": "our DFT code", "known_error": "In our tests on 61 crystals, our DFT code and VASP agreed within 0.05 eV on a centre and 1 point on a share nine times in ten, but another choice of orbitals often changes a share by 10 to 60% of itself, and typically moves a centre by 0.1 eV, or by 0.3 for an early metal's d and 0.7 for a metal's p."}, "notes": ["Our DFT code projects the states on free atoms' orbitals, made orthogonal by Löwdin's method, and our own script averages over energy, so counts and shares are approximate.", "A shell's centre is the mean energy of the middle 80% of its filled states, over all its element's atoms, and its marks are the means around their 10% and 90% points. Its count includes its share of the bonds, so a formally empty shell has one too.", "Energies are from the valence-band top, and states are counted down to −17 eV. A shell may have gaps between its marks, so its centre is a mean and needn't be a level. Weight in a distant band can pull a mark far out, and the centre too.", "The shares of the highest filled and the lowest empty state are means over any states that are degenerate with them. Those within 0.3 eV can differ, since a flatter band nearby can outweigh that state.", "The rest of the states lies in shells that aren't named, such as most elements' outer s, or in no orbital, as between the atoms. Most metals' empty p shells aren't projected on, so their neighbours' counts and shares take in part of that weight.", "The empty d shell of Ba is projected on for the shares, and not for the counts.", "The d shell of Ba is wide enough to take in part of the neighbours' states, so its weight in the filled states can be too high.", "These states are calculated without spin–orbit coupling, which would split Ba 5p, Pb 6p, Se 4p and Sn 5p.", "The remaining notes are on the crystal's structure and ground state.", "Without spin–orbit coupling, the gap in r²SCAN+rVV10 of a compound of Pb, Bi or Po can be far wider than the real one, as it is in PbTe and Bi₂Te₃.", "With spin–orbit coupling a gap in r²SCAN+rVV10 is usually too narrow, so it needn't be nearer the real one than the gap without."], "structure": {"cell": {"a": 18.909, "b": 4.342, "c": 8.782, "beta": 102.06}, "sites": [["Ba", "2a", 0, 0, 0], ["Pb", "4i", 0.3329, 0, 0.666], ["Sn", "2c", 0, 0, 0.5], ["Sn", "4i", 0.3308, 0, 0.1757], ["Se", "4i", 0.1648, 0, 0.6001], ["Se", "4i", 0.1751, 0, 0.0989], ["Se", "4i", 0.4957, 0, 0.7329]], "relaxed_in": "r²SCAN+rVV10", "starting_structure": "a calculated one from the Alexandria database"}, "values": {"filled_shells": {"Ba 5p": {"electrons_per_atom": 6.0, "centre_eV": -13.14, "lower_mark_eV": -13.9, "upper_mark_eV": -12.1}, "Pb 6s": {"electrons_per_atom": 1.9, "centre_eV": -7.75, "lower_mark_eV": -9.4, "upper_mark_eV": -2.1}, "Pb 6p": {"electrons_per_atom": 1.7, "centre_eV": null, "lower_mark_eV": null, "upper_mark_eV": -1.2}, "Sn 5s": {"electrons_per_atom": 1.9, "centre_eV": -5.74, "lower_mark_eV": -8.4, "upper_mark_eV": -0.6}, "Sn 5p": {"electrons_per_atom": 1.7, "centre_eV": null, "lower_mark_eV": null, "upper_mark_eV": -1.9}, "Se 4p": {"electrons_per_atom": 4.7, "centre_eV": -2.63, "lower_mark_eV": -5.5, "upper_mark_eV": -0.9}}, "shares_within_0.3_eV_of_the_valence_band_top_percent": {"Se 4p": 59, "Sn 5s": 21, "Pb 6s": 7, "Ba 5d": 3, "Pb 6p": 3, "Sn 5p": 3, "the rest": 4}, "shares_within_0.3_eV_of_the_conduction_band_bottom_percent": {"Sn 5p": 38, "Pb 6p": 34, "Se 4p": 8, "Sn 5s": 1, "Pb 6s": 1, "the rest": 18}, "shares_of_the_highest_filled_state_percent": {"Se 4p": 59, "Sn 5s": 22, "Pb 6s": 10, "Ba 5d": 3, "Sn 5p": 2, "Pb 6p": 1, "the rest": 3}, "shares_of_the_lowest_empty_state_percent": {"Sn 5p": 45, "Pb 6p": 31, "Se 4p": 3, "Pb 6s": 1, "the rest": 20}}, "ground_state": {"method": "r²SCAN+rVV10", "program": "our DFT code", "energy_above_hull_meV_per_atom": 61, "magnetic_order": "none"}, "notes_on_the_results": {"notes": ["Part of Pb 6p lies far down, among the s bands, which pull its lower mark down to −12.3 eV, and can pull its centre too, which comes out at −3.93 eV, so neither is given as a value.", "Part of Sn 5p lies far down, among the s bands, which pull its lower mark down to −12.1 eV, and can pull its centre too, which comes out at −4.07 eV, so neither is given as a value.", "The highest energy at which Ba 5p holds most of the states is −13.95 eV, with no empty range between that and the next filled states."]}, "run_times": {"this_property": ["Our DFT code, r²SCAN+rVV10 single point with density of states, 2 runs (12 atoms, 196 k-points, 1,183-point k-mesh for the density of states): 2.0 to 2.4 min each on 16 vCPUs (Intel Xeon).", "Of these, the runs added for the analysis of the shells (methods run: r²SCAN+rVV10) used 33 vCPU-minutes.", "Of these, the runs added for the analysis of the band edges (methods run: r²SCAN+rVV10) used 39 vCPU-minutes.", "A calculation may also rest on runs that weren't added for it."]}}